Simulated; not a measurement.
{"formula": "MnScF5", "space_group": "C2/c", "property": "band gap and magnetic moments under pressure", "method": {"name": "r²SCAN+U (U = 1.7 eV on Mn), from cells of slightly less and more volume with the shape and atoms relaxed, at 0 K", "program": "dft", "known_error": "In our tests of r²SCAN on nine mostly stiff crystals without moments, the gap's dE/d ln V was on average 1.0 eV from the measured one and its dE/dP 7 meV per GPa, though a soft crystal's error per GPa can be many times that, and those tests say nothing of a magnet's slopes."}, "notes": ["The remaining notes are on the crystal's structure and ground state.", "In our tests on five chlorides and bromides, the gap in r²SCAN with a U was up to 1.5 eV too narrow. We have tested no fluoride, whose gap may be several eV too narrow.", "r²SCAN+U can choose the wrong magnetic order, or give one to a crystal that really has none."], "caution": "Some of these results are doubtful; see the notes after them.", "structure": {"cell": {"a": 8.868, "b": 6.446, "c": 7.732, "beta": 116.11}, "sites": [["Mn", "4e", 0, 0.4698, 0.25], ["Sc", "4a", 0, 0, 0], ["F", "4e", 0, 0.1072, 0.25], ["F", "8f", 0.0245, 0.3026, 0.9579], ["F", "8f", 0.2467, 0.0431, 0.6349]], "relaxed_in": "r²SCAN+U (U = 1.7 eV on Mn)", "starting_structure": "a calculated one from the Alexandria database"}, "values": {"gap_slope_with_pressure_meV_per_GPa": null, "gap_slope_with_log_volume_eV": null, "least_direct_gap_slope_with_log_volume_eV": null, "log_moment_slope_with_log_volume": 0.02, "hydrostatic_bulk_modulus_GPa": 69.5}, "ground_state": {"method": "r²SCAN+U", "program": "dft", "energy_above_hull_meV_per_atom": 42, "band_gap_eV": 4.53, "magnetic_order": "antiferromagnetic"}, "notes_on_the_results": {"notes": ["With 2% less and more volume (steps of 0.02 in ln V), and the shape and atoms relaxed, in the same magnetic order, the pressure changes by +1.41 and −1.37 GPa, which is a bulk modulus of 69.5 GPa. Each 1% of volume changes a by 0.32%, b by 0.40% and c by 0.32%, and the angles too.", "The r²SCAN+U gap changes by −57 meV when squeezed and by +70 meV when stretched. Those make no single slope. The squeezed side alone gives a dE/d ln V of 2.84 eV and the stretched side 3.50, and neither counts as a result.", "The least direct gap changes by −53 meV when squeezed and by +67 meV when stretched. Those make no single slope. The squeezed side alone gives a dE/d ln V of 2.64 eV and the stretched side 3.33, and neither counts as a result.", "The integral of the spin density's size, which is 0.71 μB per atom, changes by −0.05% when squeezed and by +0.05% when stretched, so d ln m/d ln V is 0.02.", "In this method a strain lowers the structure's energy, so it is mechanically unstable, and these results are for it with its symmetry kept."]}, "run_times": {"this_property": ["r²SCAN+U relaxation in a fixed cell, 9 runs (14 atoms, 245 k-points, spin-polarised): from 32 s (2 steps) to 62 s (5 steps) on 16 vCPUs (AMD EPYC), summing to 7.5 min.", "r²SCAN+U single point with band energies, 3 runs (14 atoms, 245 k-points, spin-polarised): from 24 s (bands at 63 k-points) to 28 s (bands at 48 k-points) on 16 vCPUs (AMD EPYC), summing to 76 s.", "Together these used 2.3 vCPU-hours."]}}